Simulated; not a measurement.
{"formula": "Na4EuGe2S6", "space_group": "C2", "property": "refractive index and optical absorption", "method": {"name": "r²SCAN by independent particles, moved to HSE06's gap, without excitons, local fields, phonons or spin–orbit coupling", "program": "dft", "known_error": "We have no test on magnets, and in our tests on 54 other crystals with direct gaps over 1.2 eV, it missed the refractive index measured below the gap by 3% on average."}, "notes": ["The onsets share the error of HSE06's gap. In our tests on three rock-salt chalcogenides of divalent europium, HSE06's gap was 1 to 1.5 eV narrower than the measured one, and we have no test on its other compounds.", "Coordinates of k are in the reciprocal axes of the conventional cell.", "The remaining notes are on the crystal's structure and ground state.", "r²SCAN can make the volume of a compound of divalent Eu 5% too small.", "r²SCAN puts europium's filled 4f states too high, so the real gap may be much wider than r²SCAN's.", "r²SCAN can choose the wrong magnetic order, or give one to a crystal that really has none."], "caution": "Some of these results are doubtful; see the notes after them.", "structure": {"cell": {"a": 6.834, "b": 11.794, "c": 7.686, "beta": 107.12}, "sites": [["Na", "2a", 0, 0, 0], ["Na", "2a", 0, 0.3201, 0], ["Na", "2a", 0, 0.646, 0], ["Na", "2b", 0, 0.1557, 0.5], ["Eu", "2b", 0, 0.4876, 0.5], ["Ge", "4c", 0.0525, 0.8223, 0.6632], ["S", "4c", 0.2283, 0.8237, 0.2468], ["S", "4c", 0.2367, 0.6648, 0.7509], ["S", "4c", 0.2417, 0.9778, 0.7513]], "relaxed_in": "r²SCAN", "starting_structure": "a guess, made by putting other elements into another crystal's structure, and relaxing or resizing it with learned potentials"}, "values": {"refractive_index_at_long_wavelengths": 2.07, "electronic_permittivity": 4.28, "refractive_index_at_589_nm": 2.17, "refractive_index_at_589_nm_by_polarisation": {"perpendicular to the ab plane": 2.07, "along b": 2.22, "along a": 2.22}, "birefringence_at_long_wavelengths": 0.113, "birefringence_at_589_nm": 0.155, "abbe_number": null, "onset_of_direct_absorption_at_1_per_μm_eV": 2.59, "onset_above_band_gap_eV": 0.07, "onset_of_direct_absorption_at_10_per_μm_eV": 2.83, "direct_absorption_at_589_nm_per_μm": 0, "efficiency_of_an_ideal_solar_cell_0.5_μm_thick_by_direct_absorption_percent": 10.3}, "ground_state": {"method": "r²SCAN", "program": "dft", "energy_above_hull_meV_per_atom": 0, "magnetic_order": "ferromagnetic", "kind_of_order_is_decided_in_this_method": false}, "notes_on_the_results": {"notes": ["Every transition is moved up by 1.75 eV, which makes the least direct gap 2.56 eV, as in HSE06. The band gap in HSE06 is 2.52 eV, and without a phonon or the flip of a spin nothing is absorbed between the two.", "The transition across r²SCAN's least direct gap, at a point near k = (0.67, 0.01, −0.48), is weak: its Kane energy 2|p|²/m is 0.08 eV, as a mean over polarisations. That is summed over the 4 transitions within about 0.03 eV of the lowest. No transition at that point up to 3.0 eV higher has a mean Kane energy of 1 eV.", "Some polarisation reaches 1 per μm at 2.58 eV, and at 2.66 eV all of them do, a spread of 0.08 eV. The first polarisation lies along a and the last perpendicular to the ab plane, 89° apart.", "Up to 10 eV, the mean ε₂, smoothed by 0.1 eV, has 6 peaks, of which the lowest in energy and the most prominent are 1.6 at 2.9 eV, 2.4 at 5.3 eV, 6.1 at 6.5 eV and 8.1 at 8.0 eV.", "The mean index rises by 0.1862 from 656 to 486 nm, for an Abbe number of 6.3, which doesn't count, since the crystal absorbs at or near those wavelengths.", "Sunlight (AM1.5G) offers 5.9 mA/cm² above the band gap of 2.52 eV, of which a film 500 nm thick on a mirror, with no reflection at its front, absorbs 5.1. With only the radiative loss of a perfect absorber with that gap, a film's efficiency would be 10.3%. That is as uncertain as the absorption near the edge.", "The shift exceeds the gap that it corrects, so the strength of the absorption near the edge is uncertain. Where that absorption is strong, the index is uncertain too, even at long wavelengths. In a magnet one shift for all transitions is crude, and those within an ion's own shell, which colour many such crystals, are missing. r²SCAN misplaces the f levels of Eu, so the transitions from or to them are unreliable.", "The remaining notes are on the crystal's structure and ground state.", "The magnetic order is undecided, since the lowest states are too close to rank with confidence."]}, "run_times": {"this_property": ["HSE06 single point with band energies (13 atoms, 3×3×3 k-mesh, bands at 8 k-points, spin-polarised): 70 s on 16 vCPUs (Intel Xeon).", "r²SCAN single point with independent-particle optics (13 atoms, 192 k-points, 130 bands, k·p interpolation between the k-points, spin-polarised): 60 s on 16 vCPUs (AMD EPYC).", "r²SCAN single point with independent-particle optics (13 atoms, 192 k-points, 1 k-point for the optics, 32 empty bands, spin-polarised): 97 s on 16 vCPUs (Intel Xeon).", "Together these used 61 vCPU-minutes."]}}